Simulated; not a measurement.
{"formula": "LaZnGa2", "space_group": "Cmcm", "property": "Bader charges", "method": {"name": "r²SCAN, with Bader's analysis of the density", "program": "our DFT code", "known_error": "In our tests on over 100 crystals, our DFT code's and VASP's mean charges of an element differed by 0.01 e in the median, and by about 0.3 e at most, in perchlorates, where our DFT code's match a calculation with all the electrons."}, "notes": ["A Bader charge is not an oxidation state: in a salt it's usually smaller, and in an alloy it also counts how the atoms share the space.", "Our own script averages the atoms' charges, and gives any maximum of the density on a bond between two like atoms of a non-metal or metalloid to those atoms.", "Electrons between the atoms, as in an electride, count as an atom's unless the density has a maximum there."], "structure": {"cell": {"a": 4.515, "b": 10.806, "c": 6.862}, "sites": [["La", "4c", 0, 0.1096, 0.25], ["Zn", "4c", 0, 0.8141, 0.25], ["Ga", "8f", 0, 0.3891, 0.0608]], "relaxed_in": "r²SCAN", "starting_structure": "a calculated one from the Alexandria database"}, "values": {"mean_charges_e": {"La": 1.36, "Zn": -0.27, "Ga": -0.54}, "mean_basin_volumes_Å3": {"La": 22.7, "Zn": 18.5, "Ga": 21.3}}, "ground_state": {"method": "r²SCAN", "program": "our DFT code", "energy_above_hull_meV_per_atom": 137, "magnetic_order": "none"}, "run_times": {"this_property": ["Our DFT code, r²SCAN single point with Bader charges (8 atoms, 576 k-points): 18 s on 4 vCPUs (AMD EPYC)."]}}